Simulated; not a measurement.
{"formula": "NaVS2F2", "space_group": "P2_1/m", "property": "relaxed structure and formation energy", "method": {"name": "r²SCAN", "program": "dft", "known_error": "On oxides and halides in our tests, it missed measured formation enthalpies by 0.07 eV per atom and volumes by 1% on average. Its competing phases and elements may have used any of our builds. Put on one zero, their energies agreed within 0.13 meV per atom in nine of ten, but about one magnetic run in fifty ended in another state."}, "notes": ["DFT took every step of the relaxation. No distortion of lower symmetry was looked for, except any that an order of spins or orbitals brings, so the crystal may be unstable against one.", "The hull is built from a list of measured and predicted phases of these elements, in the same method. Most of those were relaxed by a learned potential and then loosely by DFT, which in a few left the potential's cell as it was.", "In our tests the cohesive energies of 22 transition metals missed by 0.4 eV per atom on average, and a compound carries its elements' errors in proportion.", "The states at the Fermi level are averaged over about 0.1 eV.", "A label such as S1 counts that element's sites, in the structure's order.", "The formation energy is relative to bcc Na, bcc V, orthorhombic S₈ and F₂ molecules.", "Without a U, r²SCAN can turn an insulating oxide or halide with moments into a metal.", "r²SCAN can give a metal moments that are too large, or that the real one lacks, and can choose the wrong order."], "values": {"formation_energy_eV_per_atom": -1.879, "energy_above_hull_meV_per_atom": 231, "cohesive_energy_eV_per_atom": 4.12, "band_gap_eV": 0.0, "states_at_fermi_level_per_eV_per_atom": 0.3, "unenhanced_sommerfeld_coefficient_mJ_per_K2_per_mol_of_atoms": 0.7, "density_g_per_cm3": 2.86, "volume_Å3_per_atom": 17.02, "magnetic_order": "antiferromagnetic", "kind_of_order_is_decided_in_this_method": true, "net_moment_μB_per_formula_unit": 0.0, "dimensions_of_bonding": 3, "is_polar": false, "nearest_neighbours_Å": {"V–F": 1.85, "Na–F": 2.21, "V–S": 2.28, "S–S": 2.42}, "neighbours": {"Na": "5 F (1 at 2.21, 2 at 2.60 and 2 at 2.72 Å) and 3 S (1 at 2.91, 1 at 3.09 and 1 at 3.10 Å)", "V": "2 F at 1.85 and 1.90 Å (180° apart) and 4 S (2 at 2.28, 1 at 2.39 and 1 at 2.46 Å) [VF₂S₄ octahedron, angles 86 to 94°]", "S1": "2 S at 2.42 Å, 1 V at 2.46 Å and 1 Na at 2.91 Å", "S2": "3 V (2 at 2.28 and 1 at 2.39 Å) and 2 Na at 3.09 and 3.10 Å", "F1": "1 V at 1.85 Å and 2 Na at 2.60 Å", "F2": "1 V at 1.90 Å and 3 Na (1 at 2.21 and 2 at 2.72 Å)"}, "shortest_distances_of_other_pairs_Å": {"V–V": 3.18, "Na–V": 3.64, "Na–Na": 3.69}, "lowest_mixture_of_other_formulas": [{"formula": "Na3VF6", "space_group": "P2_1/c", "share_of_atoms": 0.556, "formation_energy_eV_per_atom": -3.156, "structure_is_from": "the Materials Project"}, {"formula": "VS4", "space_group": "C2/c", "share_of_atoms": 0.324, "formation_energy_eV_per_atom": -0.657, "structure_is_from": "the Materials Project"}, {"formula": "V5S8", "space_group": "C2/m", "share_of_atoms": 0.12, "formation_energy_eV_per_atom": -1.2, "structure_is_from": "the Materials Project"}], "energy_above_that_mixture_meV_per_atom": 231, "lower_form_from_a_second_start": {"space_group": "P2_1/m", "cell": {"a": 6.019, "b": 4.57, "c": 8.131, "beta": 112.45}, "sites": [["Na", "2e", 0.0353, 0.25, 0.1933], ["V", "2e", 0.4681, 0.25, 0.8196], ["S", "2e", 0.4505, 0.25, 0.5195], ["S", "2e", 0.5188, 0.25, 0.1326], ["F", "2e", 0.1421, 0.25, 0.7474], ["F", "2e", 0.8076, 0.25, 0.8989]]}}, "structure": {"cell": {"a": 6.18, "b": 4.543, "c": 7.748, "beta": 110.13}, "sites": [["Na", "2e", 0.0445, 0.25, 0.1967], ["V", "2e", 0.471, 0.25, 0.8497], ["S", "2e", 0.4515, 0.25, 0.5272], ["S", "2e", 0.5338, 0.25, 0.1712], ["F", "2e", 0.1544, 0.25, 0.7895], ["F", "2e", 0.7964, 0.25, 0.9129]], "relaxed_in": "r²SCAN", "before_relaxation": {"source": "a calculated one from the Open Quantum Materials Database", "space_group": "P2_1/m", "cell": {"a": 6.204, "b": 4.417, "c": 7.405, "beta": 112.01}, "sites": [["Na", "2e", 0.0514, 0.25, 0.2], ["V", "2e", 0.4614, 0.25, 0.8539], ["S", "2e", 0.4496, 0.25, 0.523], ["S", "2e", 0.5627, 0.25, 0.1906], ["F", "2e", 0.1371, 0.25, 0.7842], ["F", "2e", 0.7907, 0.25, 0.9085]]}}, "notes_on_the_results": {"notes": ["Through its 3 S and 5 F, Na shares edges with 4 Na and 5 V, and corners with 2 Na and 2 V. Through its 4 S and 2 F, V shares edges with 5 Na and 2 V, and corners with 2 Na and 2 V (V–S–V 172°).", "Started from a learned potential's guess instead, DFT relaxes the crystal into another form, with space group P2_1/m and 17.22 Å³ per atom, which is 14 meV per atom lower. That form is antiferromagnetic, with moments of up to 0.92 μB within atomic spheres.", "Neighbours in that form: Na has 5 F (1 at 2.26, 2 at 2.64 and 2 at 2.69 Å) and 3 S (1 at 2.87, 1 at 2.96 and 1 at 3.13 Å). V has 2 F at 1.82 and 1.89 Å (179° apart) and 4 S (2 at 2.31, 1 at 2.40 and 1 at 2.44 Å) [VF₂S₄ octahedron, angles 81 to 99°]. S1 has 1 V at 2.40 Å, 2 S at 2.41 Å and 1 Na at 2.87 Å. S2 has 3 V (2 at 2.31 and 1 at 2.44 Å) and 2 Na at 2.96 and 3.13 Å. F1 has 1 V at 1.82 Å and 2 Na at 2.64 Å. F2 has 1 V at 1.89 Å and 3 Na (1 at 2.26 and 2 at 2.69 Å). The shortest Na–V distance is 3.60 Å, V–V 3.62 Å and Na–Na 3.78 Å.", "The other values and the later notes are of the crystal, and not of that form.", "Another structure of this formula, one from OQMD in space group P2_1/m too, with much the same sites, lies 14 meV per atom below the crystal. That structure has a formation energy of −1.893 eV per atom and 17.2 Å³ per atom, and is listed with 12 atoms in its primitive cell. On its own mesh of k-points, that structure's gap is zero in r²SCAN (a full calculation may find another magnetic order, and a gap that differs by about 1 eV).", "Its electrons could fill whole bands, but these overlap the next by at least 0.94 eV."]}, "run_times": {"relaxation_and_ground_state": ["The learned potential PET-OMat, first guess at the structure, which DFT may not use (12 atoms): 7 s on 4 vCPUs (Intel Xeon).", "r²SCAN single point, 4 runs (12 atoms): from 8 s (160 k-points, light settings) to 11 s (50 k-points, spin-polarised) on 4 vCPUs (AMD EPYC), summing to 36 s.", "r²SCAN single point, 31 runs (spin-polarised): from 4 s (12 atoms, 160 k-points, light settings) to 43 s (24 atoms, 216 k-points) on 16 vCPUs, summing to 7.2 min.", "r²SCAN relaxation, 8 runs (spin-polarised): from 16 s (12 atoms, 200 k-points, 8 steps) to 1.7 min (24 atoms, 216 k-points, 9 steps) on 16 vCPUs, summing to 7.6 min.", "r²SCAN relaxation (12 atoms, 72 k-points, spin-polarised, 6 steps): 70 s on 16 vCPUs (Intel Xeon).", "r²SCAN single point with band energies (24 atoms, 216 k-points, bands at 167 k-points, spin-polarised): 31 s on 16 vCPUs (AMD EPYC).", "Together these used 4.4 vCPU-hours."]}}